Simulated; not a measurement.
{"formula": "Sr2Zn2Sb2O", "space_group": "P6_3/mmc", "property": "surface energy and band edges", "of": {"face": "(1 1 -2 0)", "termination": "Sr2Zn2Sb2O, with Sr2Zn2Sb2O at 2.23 Å beneath it as cut"}, "method": {"name": "r²SCAN on a slab, with HSE06 for the band edges that are marked so", "program": "dft", "known_error": "In our tests on ten faces, ionisation energies were on average 0.4 eV off in HSE06 and 0.8 in r²SCAN, and up to 1.1 and 1.7 too low (MgO), and seven faces' affinities 0.3 and 0.4 eV off on average, and up to 0.9 and 1.2; the surface energy is untested."}, "notes": ["The cut breaks 5.3 Sr–Sb (3.36 Å), 5.3 Zn–Sb (2.68 Å) and 2.6 Sr–O (2.57 Å) bonds per nm², besides 10.5 Sr–Zn (3.27 to 3.88 Å) contacts, for the two new faces together.", "The slab is bare and stoichiometric. A learned potential (PET-OMat) chose its cut and starting positions, from which r²SCAN relaxed it, with its middle held. A reconstruction may have been missed.", "The remaining notes are on the crystal's structure and ground state.", "The gap of an oxide of Zn, Cd, In or tetravalent Sn in r²SCAN is often half the real one.", "With spin–orbit coupling a gap in r²SCAN is usually too narrow, so it needn't be nearer the real one than the gap without."], "structure": {"cell": {"a": 4.458, "c": 19.675}, "sites": [["Sr", "2a", 0, 0, 0], ["Sr", "2b", 0, 0, 0.25], ["Zn", "4f", "1/3", "2/3", 0.1478], ["Sb", "4f", "1/3", "2/3", 0.6098], ["O", "2c", "1/3", "2/3", 0.25]], "relaxed_in": "r²SCAN", "starting_structure": "a guess, made by putting other elements into another crystal's structure, and relaxing or resizing it with learned potentials", "slab": {"atoms": 112, "thickness_A": 17.8, "surface_cell": {"a": 7.72, "b": 19.68, "gamma": 90.0}}}, "values": {"surface_energy_J_per_m2": 0.68, "ionisation_energy_eV": 3.74, "electron_affinity_eV": 2.82, "ionisation_energy_hse06_eV": 3.88, "electron_affinity_hse06_eV": 2.74, "gap_at_face_eV": 0.92, "tensile_surface_stress_averaged_over_directions_N_per_m": 0.3, "outer_atoms_move_out_from_slab_middle_A": {"Sr": {"least": -0.27, "greatest": -0.09}, "Zn": -0.18, "Sb": 0.18, "O": -0.18}}, "ground_state": {"method": "r²SCAN", "program": "dft", "energy_above_hull_meV_per_atom": 0, "magnetic_order": "none"}, "notes_on_the_results": {"notes": ["The values leave out spin–orbit coupling, which takes the crystal's gap from 0.92 to 0.72 eV, and can move both band edges."]}, "run_times": {"this_property": ["The learned potential PET-OMat, first guess at the structure, which DFT may not use (14 atoms): 8 s on 4 vCPUs (AMD EPYC).", "The learned potential PET-OMat, screening and relaxations of candidate slabs, 3 runs (at most 128 atoms): from 34 s (1 face) to 5.4 min (15 faces) on 16 vCPUs (AMD EPYC), summing to 7.9 min.", "r²SCAN single point, 9 runs: from 25 s (28 atoms, 72 k-points) to 6.3 min (140 atoms, 8 k-points, cell with vacuum) on 16 vCPUs, summing to 15 min.", "r²SCAN single point, 4 runs (14 atoms): from 7 s (16 k-points, cell with vacuum) to 17 s (128 k-points) on 4 vCPUs (AMD EPYC), summing to 46 s.", "r²SCAN relaxation in a fixed cell (14 atoms, 25 k-points, cell with vacuum, 6 steps): 15 s on 4 vCPUs (AMD EPYC).", "r²SCAN relaxation in a fixed cell, 5 runs (cell with vacuum): from 18 s (28 atoms, 25 k-points, 2 steps) to 7.9 min (84 atoms, 6 k-points, 6 steps) on 16 vCPUs, summing to 17 min.", "r²SCAN single point with band energies, 3 runs (cell with vacuum): from 33 s (28 atoms, 49 k-points, bands at 16 k-points) to 12 min (140 atoms, 8 k-points, bands at 11 k-points) on 16 vCPUs, summing to 18 min.", "r²SCAN single point with band energies, 2 runs (14 atoms, bands at 1 k-point): 9 s (72 k-points) and 10 s (98 k-points) on 4 vCPUs (AMD EPYC).", "HSE06 single point (14 atoms, 72 k-points): 25 s on 16 vCPUs (AMD EPYC).", "HSE06 single point, 3 runs (cell with vacuum): from 28 s (14 atoms, 16 k-points) to 8.2 min (70 atoms, 3 k-points) on 16 vCPUs (Intel Xeon), summing to 13 min.", "Together these used 19 vCPU-hours.", "These runs were for 3 cuts of its faces together."]}}